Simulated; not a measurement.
{"formula": "Ca6AgAu2", "space_group": "Immm", "property": "relaxed structure and formation energy", "method": {"name": "r²SCAN", "program": "our DFT code", "known_error": "On alloys and other crystals with few anions or none in our tests, it missed measured formation enthalpies by 0.05 eV per atom and volumes by 1.5% on average. Its competing phases and elements may have used any of our builds. Put on one zero, their energies agreed within 0.13 meV per atom in nine of ten, but about one magnetic run in fifty ended in another state."}, "notes": ["A learned potential took the relaxation's first steps, and DFT finished it. No distortion of lower symmetry was looked for, except any that an order of spins or orbitals brings, so the crystal may be unstable against one.", "The values with spin–orbit coupling rest on a further run, with no atom moved. All the others leave it out. In our tests on six compounds, our DFT code and VASP differed by 0.01 eV per atom on average in the coupling's effect on the formation energy.", "The hull is built from a list of measured and predicted phases of these elements, in the same method. Most of those were relaxed by a learned potential and then loosely by DFT, which in a few left the potential's cell as it was.", "In our tests the cohesive energies of 22 transition metals missed by 0.4 eV per atom on average, and a compound carries its elements' errors in proportion.", "The states at the Fermi level are averaged over about 0.1 eV.", "A label such as Ca1 counts that element's sites, in the structure's order.", "The formation energy is relative to fcc Ca, fcc Ag and fcc Au.", "Our list of phases has no other structure of this formula, so none was compared."], "structure": {"cell": {"a": 9.702, "b": 10.101, "c": 11.138}, "sites": [["Ca", "8l", 0, 0.1909, 0.2454], ["Ca", "8m", 0.3145, 0, 0.3429], ["Ca", "8n", 0.2862, 0.1751, 0], ["Ag", "2a", 0, 0, 0], ["Ag", "2c", 0.5, 0.5, 0], ["Au", "4g", 0, 0.3103, 0], ["Au", "4j", 0.5, 0, 0.1333]], "relaxed_in": "r²SCAN", "before_relaxation": {"source": "a calculated one from the Alexandria database", "space_group": "Immm", "cell": {"a": 9.724, "b": 10.092, "c": 11.216}, "sites": [["Ca", "8l", 0, 0.1923, 0.2454], ["Ca", "8m", 0.311, 0, 0.3414], ["Ca", "8n", 0.286, 0.177, 0], ["Ag", "2a", 0, 0, 0], ["Ag", "2c", 0.5, 0.5, 0], ["Au", "4g", 0, 0.3148, 0], ["Au", "4j", 0.5, 0, 0.1338]]}}, "values": {"formation_energy_eV_per_atom": -0.47, "energy_above_hull_meV_per_atom": 44, "cohesive_energy_eV_per_atom": 2.94, "band_gap_eV": 0.0, "states_at_fermi_level_per_eV_per_atom": 0.71, "unenhanced_sommerfeld_coefficient_mJ_per_K2_per_mol_of_atoms": 1.67, "density_g_per_cm3": 4.52, "volume_Å3_per_atom": 30.32, "magnetic_order": "none", "formation_energy_with_spin_orbit_eV_per_atom": -0.481, "band_gap_with_spin_orbit_eV": 0.0, "states_at_fermi_level_with_spin_orbit_per_eV_per_atom": 0.69, "dimensions_of_bonding": 3, "is_polar": false, "nearest_neighbours_Å": {"Ca–Au": 2.95, "Ag–Au": 3.13, "Ca–Ag": 3.29}, "neighbours": {"Ca1": "2 Au at 2.99 and 3.40 Å, 2 Ag at 3.35 and 3.43 Å and 9 Ca at 3.74 to 3.90 Å", "Ca2": "3 Au (1 at 2.95 and 2 at 3.16 Å), 8 Ca at 3.50 to 3.85 Å and 1 Ag at 3.52 Å", "Ca3": "3 Au (1 at 3.09 and 2 at 3.10 Å), 2 Ag at 3.29 and 3.88 Å and 7 Ca at 3.54 to 3.90 Å", "Ag1": "2 Au at 3.13 Å and 8 Ca (4 at 3.29 and 4 at 3.35 Å)", "Ag2": "12 Ca (4 at 3.43, 4 at 3.52 and 4 at 3.88 Å) [icosahedron]", "Au1": "8 Ca (2 at 2.99, 2 at 3.09 and 4 at 3.16 Å) and 1 Ag at 3.13 Å", "Au2": "8 Ca (2 at 2.95, 4 at 3.10 and 2 at 3.40 Å) and 1 Au at 2.97 Å"}, "lowest_mixture_of_other_formulas": [{"formula": "Ca5Au2", "space_group": "C2/c", "share_of_atoms": 0.778, "formation_energy_eV_per_atom": -0.573, "structure_is_from": "the Materials Project"}, {"formula": "CaAg", "space_group": "Cmcm", "share_of_atoms": 0.222, "formation_energy_eV_per_atom": -0.306, "structure_is_from": "the Materials Project"}], "energy_above_that_mixture_meV_per_atom": 44}, "notes_on_the_results": {"notes": ["No lower state came from starting with parallel spins."]}, "run_times": {"relaxation_and_ground_state": ["The learned potential PET-MAD, first guess at the structure, which DFT may not use (18 atoms): 9 s on 4 vCPUs (Intel Xeon).", "Our DFT code, r²SCAN single point, 2 runs (18 atoms): 51 s (72 k-points, light settings) and 97 s (16 k-points, spin-polarised) on 4 vCPUs (Intel Xeon).", "Our DFT code, r²SCAN single point, 3 runs (18 atoms): from 11 s (192 k-points) to 31 s (72 k-points, spin-polarised, light settings) on 16 vCPUs, summing to 64 s.", "Our DFT code, r²SCAN relaxation, 2 runs (18 atoms, 4 steps): 12 s (72 k-points) and 33 s (192 k-points) on 16 vCPUs.", "Our DFT code, r²SCAN single point with band energies (18 atoms, 96 k-points, bands at 90 k-points): 67 s on 16 vCPUs (Intel Xeon).", "Our DFT code, r²SCAN single point with density of states (18 atoms, 32 k-points, 256-point k-mesh for the density of states): 10 s on 16 vCPUs (AMD EPYC).", "Our DFT code, r²SCAN+SOC single point with density of states (18 atoms, 32 k-points, 256-point k-mesh for the density of states): 67 s on 16 vCPUs (Intel Xeon).", "Together these used 78 vCPU-minutes."]}}